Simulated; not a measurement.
{"material": "Al0.67Sc0.33N with Zn on 8.33% of the cation sites and Ti on 8.33% of the cation sites, stress-free", "series": ["Wurtzites with 4 Zn on cation sites and 4 Ti on cation sites, in a cell of 48 formula units, stress-free: the host changes", "Al0.67Sc0.33N with 4 X on cation sites and 4 Ti on cation sites, in a cell of 48 formula units, stress-free: the element X changes", "Al0.67Sc0.33N with n Zn on cation sites and n Ti on cation sites, in a cell of 48 formula units, stress-free: the number n changes", "Al0.67Sc0.33N with 4 Zn on cation sites and 4 X on cation sites, in a cell of 48 formula units, stress-free: the element X changes"], "method": "Plane-wave PAW DFT in our DFT code, with static nuclei, in a neutral periodic cell of 48 formula units, Al24Sc16Ti4Zn4N48. Structures were searched with the learned potential PET-MAD, which also proposed the steps, and relaxed on r²SCAN+rVV10's forces at the k-point (¼, ¼, ¼). Values in r²SCAN, PBEsol and LDA are each relaxed again in that functional, on its own lattice, and HSE06's are single points on the r²SCAN+rVV10 structures. Energies, gaps and charges are taken on four k-points that include Γ, after a search for lower electronic states, which also tries spin in the main method, and in the others if the gap is narrow. A gap is between the last filled and the first empty level there, a defect's included. The smooth cutoff is centred at 570 eV, or 510 eV in HSE06. The cell's size and c/a are free, and it keeps its hexagonal or cubic shape. The cations are in one fixed quasi-random arrangement. Coordinations are Hoppe's effective ones, with their weighted bond lengths. The layered structure is the wurtzite's own cell, relaxed with each column's mean buckling held at zero, so it needn't be a minimum. Rock salt and zinc blende have a quasi-random arrangement of their own. Two cells' levels are lined up by the mean electrostatic potential at their N atoms. There is no vibrational, surface or interface energy.", "known_errors": ["The checks against measurements give mean differences, for r²SCAN+rVV10 unless another method is named. Our marks were set beforehand. A value's is in brackets, and changes between compositions or stresses have to be within 50% of their size, with 80% going the right way.", "The lattice constant a, against AlScN and GaScN films: 0.8% off on 13 values (mark 1%); the changes are 31% off; 9 of 9 go the right way. This met our marks.", "The ratio c/a, against AlScN, AlBN, GaScN and ZnMgO films: 0.9% off on 20 values (mark 1.5%); the changes are 33% off; 12 of 12 go the right way. This met our marks.", "The HSE06 gap, against AlScN, AlBN, AlYN and ZnMgO films: 12% off on 13 values (mark 10%); the changes are 39% off; 7 of 8 go the right way. This missed our marks.", "The dopant's share past which rock salt is lower than wurtzite, against where it first appears in films: 33% off on 4 values (mark 25%). This missed our marks. It's 49% against 35 to 40% in AlScN, 37% against 58% in ZnMgO, and 19% against 30% in AlCrN.", "Other dopants weren't checked, nor the effects of vacancies or strain.", "VASP's r²SCAN+rVV10 differs by 1% on 7 energies (of 339 meV per formula unit on average).", "In undoped crystals, on 33 energies (of 350 meV per formula unit on average), the differences from the RPA are 3% for r²SCAN+rVV10, 5% for r²SCAN, 9% for PBEsol, 6% for LDA and 4% for HSE06.", "A doped cell's stress-free phases are searched twice, the second time harder. So a lower form may remain.", "Another quasi-random arrangement of the dopants changed 36 energies between phases by 5% on average, and 27 meV per formula unit at most."], "energy_over_the_wurtzite_phase_meV_per_formula_unit": {"layered hexagonal (held flat)": {"r²SCAN+rVV10": 43.0, "r²SCAN": 53.5, "PBEsol": 15.1, "LDA": 5.7, "HSE06": 43.5, "methods_agree_on_the_sign": "yes"}, "rock salt": {"r²SCAN+rVV10": 51.4, "r²SCAN": 98.8, "PBEsol": -8.0, "LDA": -33.4, "HSE06": 71.0, "methods_agree_on_the_sign": "no"}, "zinc blende": {"r²SCAN+rVV10": 103.6, "r²SCAN": 101.4, "PBEsol": 98.6, "LDA": 104.4, "HSE06": 107.0, "methods_agree_on_the_sign": "yes"}}, "lowest_of_these": {"r²SCAN+rVV10": "wurtzite", "r²SCAN": "wurtzite", "PBEsol": "rock salt", "LDA": "rock salt", "HSE06": "wurtzite"}, "changes": {"from": "AlN with Sc on 33.3% of the cation sites, stress-free", "the layered hexagonal (held flat) phase's energy over the wurtzite phase's, in meV per formula unit": {"r²SCAN+rVV10": -32.6, "r²SCAN": -32.8, "PBEsol": -25.6, "LDA": -25.3, "HSE06": -30.6, "methods_agree_on_the_sign": "yes"}, "the rock salt phase's energy over the wurtzite phase's, in meV per formula unit": {"r²SCAN+rVV10": -50.5, "r²SCAN": -48.6, "PBEsol": -34.4, "LDA": -36.7, "HSE06": -38.0, "methods_agree_on_the_sign": "yes"}, "the zinc blende phase's energy over the wurtzite phase's, in meV per formula unit": {"r²SCAN+rVV10": 0.0, "r²SCAN": -0.7, "PBEsol": -0.3, "LDA": 1.2, "HSE06": 0.1, "methods_agree_on_the_sign": "too close to tell"}, "the wurtzite phase's gap, in eV": {"r²SCAN+rVV10": -1.7, "r²SCAN": -1.74, "PBEsol": -1.44, "LDA": -1.43, "HSE06": -1.69, "methods_agree_on_the_sign": "yes"}, "the wurtzite phase's last filled and first empty levels, in eV": {"HSE06": [0.8, -0.89]}}, "phases": {"wurtzite": {"search": "PET-MAD relaxed 51 starts, of which 51 kept this phase, and r²SCAN+rVV10 refined 2.", "r²SCAN+rVV10": {"a_A": 3.304, "c_A": 4.968, "c_over_a": 1.503, "mean_u": 0.4007, "least_and_most_buckling_of_a_column_A": [0.31, 0.62], "volume_per_cation_site_A3": 23.49, "by_element": {"Al": {"coordination": 3.9, "bond_A": 1.903, "bader_charge_e": 2.49}, "Sc": {"coordination": 4.0, "bond_A": 2.08, "bader_charge_e": 1.88}, "Ti": {"coordination": 3.9, "bond_A": 1.934, "bader_charge_e": 2.03}, "Zn": {"coordination": 3.9, "bond_A": 2.051, "bader_charge_e": 1.09}, "N": {"coordination": 3.7, "bond_A": 1.958, "bader_charge_e": -2.13}}}, "r²SCAN": {"a_A": 3.305, "c_A": 4.995}, "PBEsol": {"a_A": 3.315, "c_A": 4.915}, "LDA": {"a_A": 3.301, "c_A": 4.812}, "gap_eV": {"r²SCAN+rVV10": 2.0, "r²SCAN": 2.01, "PBEsol": 1.75, "LDA": 1.71, "HSE06": 2.89}}, "layered hexagonal (held flat)": {"r²SCAN+rVV10": {"a_A": 3.454, "c_A": 4.33, "c_over_a": 1.254, "mean_u": 0.5, "least_and_most_buckling_of_a_column_A": [0.0, 0.0], "volume_per_cation_site_A3": 22.37, "by_element": {"Al": {"coordination": 4.4, "bond_A": 1.971, "bader_charge_e": 2.51}, "Sc": {"coordination": 4.8, "bond_A": 2.116, "bader_charge_e": 1.88}, "Ti": {"coordination": 4.7, "bond_A": 1.998, "bader_charge_e": 2.06}, "Zn": {"coordination": 4.5, "bond_A": 2.101, "bader_charge_e": 1.12}, "N": {"coordination": 4.5, "bond_A": 2.024, "bader_charge_e": -2.15}}}, "r²SCAN": {"a_A": 3.459, "c_A": 4.338}, "PBEsol": {"a_A": 3.456, "c_A": 4.315}, "LDA": {"a_A": 3.428, "c_A": 4.275}, "gap_eV": {"r²SCAN+rVV10": 0.88, "r²SCAN": 0.91, "PBEsol": 0.58, "LDA": 0.48, "HSE06": 1.79}, "last_filled_and_first_empty_levels'_shifts_from_the_wurtzite_phase_eV": {"HSE06": [0.74, -0.36]}}, "rock salt": {"search": "PET-MAD relaxed 51 starts, of which 51 kept this phase, and r²SCAN+rVV10 refined 2.", "r²SCAN+rVV10": {"a_A": 4.25, "volume_per_cation_site_A3": 19.19, "by_element": {"Al": {"coordination": 5.8, "bond_A": 2.071, "bader_charge_e": 2.52}, "Sc": {"coordination": 5.9, "bond_A": 2.17, "bader_charge_e": 1.89}, "Zn": {"coordination": 5.8, "bond_A": 2.184, "bader_charge_e": 1.15}, "Ti": {"coordination": 5.7, "bond_A": 2.076, "bader_charge_e": 2.08}, "N": {"coordination": 5.7, "bond_A": 2.108, "bader_charge_e": -2.16}}}, "r²SCAN": {"a_A": 4.257}, "PBEsol": {"a_A": 4.245}, "LDA": {"a_A": 4.209}, "gap_eV": {"r²SCAN+rVV10": 0.3, "r²SCAN": 0.33, "PBEsol": 0.04, "LDA": 0.02, "HSE06": 1.14}, "last_filled_and_first_empty_levels'_shifts_from_the_wurtzite_phase_eV": {"HSE06": [1.06, -0.69]}}, "zinc blende": {"search": "PET-MAD relaxed 51 starts, of which 51 kept this phase, and r²SCAN+rVV10 refined 2.", "r²SCAN+rVV10": {"a_A": 4.566, "volume_per_cation_site_A3": 23.8, "by_element": {"Al": {"coordination": 4.0, "bond_A": 1.911, "bader_charge_e": 2.48}, "Sc": {"coordination": 3.9, "bond_A": 2.072, "bader_charge_e": 1.86}, "Zn": {"coordination": 3.9, "bond_A": 2.049, "bader_charge_e": 1.05}, "Ti": {"coordination": 3.9, "bond_A": 1.923, "bader_charge_e": 2.01}, "N": {"coordination": 3.8, "bond_A": 1.961, "bader_charge_e": -2.12}}}, "r²SCAN": {"a_A": 4.574}, "PBEsol": {"a_A": 4.564}, "LDA": {"a_A": 4.525}, "gap_eV": {"r²SCAN+rVV10": 2.14, "r²SCAN": 2.17, "PBEsol": 1.79, "LDA": 1.77, "HSE06": 2.87}, "last_filled_and_first_empty_levels'_shifts_from_the_wurtzite_phase_eV": {"HSE06": [0.04, 0.02]}}}, "r²SCAN+rVV10_structure_of_the_wurtzite_phase": {"cell_A": [[9.913, 0.0, 0.0], [0.0, 11.447, 0.0], [0.0, 0.0, 9.935]], "fractional_positions": {"Al": "0.0010 0.0074 0.0040; 0.1657 0.2413 0.0055; 0.9950 0.1591 0.2496; 0.9927 0.0037 0.5036; 0.9930 0.1613 0.7561; 0.1594 0.9286 0.2582; 0.9902 0.4964 0.5089; 0.9986 0.6751 0.7423; 0.1604 0.9214 0.7513; 0.3362 0.1683 0.2590; 0.5065 0.4084 0.2616; 0.5140 0.2497 0.5017; 0.3408 0.4978 0.0120; 0.4999 0.7486 0.0006; 0.5114 0.9192 0.2569; 0.5095 0.7503 0.5032; 0.5039 0.9159 0.7508; 0.8353 0.2417 0.0015; 0.6688 0.1606 0.2579; 0.8284 0.2448 0.5037; 0.6721 0.1599 0.7519; 0.8357 0.9222 0.2569; 0.6731 0.4997 0.5008; 0.8378 0.9249 0.7508", "Sc": "0.1594 0.4113 0.2386; 0.9936 0.4997 0.9870; 0.1595 0.7562 0.0062; 0.1556 0.7560 0.4849; 0.3321 0.9984 0.0049; 0.5024 0.2532 0.0018; 0.3408 0.9966 0.4852; 0.3339 0.1621 0.7375; 0.5037 0.4157 0.7428; 0.3405 0.6742 0.2435; 0.3322 0.4966 0.4833; 0.3302 0.6723 0.7465; 0.6694 0.9988 0.9900; 0.8297 0.4093 0.2527; 0.8340 0.7569 0.9870; 0.6734 0.6699 0.2532", "Ti": "0.1549 0.2481 0.4949; 0.1645 0.4121 0.7547; 0.8322 0.4072 0.7448; 0.6719 0.6724 0.7429", "Zn": "0.9919 0.6721 0.2596; 0.6728 0.9982 0.5058; 0.6602 0.4998 0.0031; 0.8318 0.7563 0.5004", "N": "0.9995 0.0034 0.1944; 0.1649 0.2314 0.1998; 0.9901 0.1671 0.4438; 0.1441 0.4085 0.4532; 0.9999 0.0059 0.6947; 0.1461 0.2508 0.6909; 0.0021 0.1701 0.9462; 0.1798 0.4069 0.9528; 0.9929 0.5024 0.1902; 0.1659 0.7679 0.2184; 0.9928 0.6505 0.4681; 0.1518 0.9354 0.4456; 0.0006 0.4998 0.7109; 0.1556 0.7611 0.7037; 0.0017 0.6664 0.9303; 0.1544 0.9285 0.9422; 0.3379 0.0045 0.2242; 0.5010 0.2460 0.2141; 0.3353 0.1859 0.4583; 0.5160 0.4113 0.4587; 0.3342 0.9859 0.7010; 0.5169 0.2406 0.6943; 0.3241 0.1708 0.9453; 0.4894 0.4223 0.9451; 0.3453 0.4886 0.2111; 0.5075 0.7660 0.1882; 0.3451 0.6728 0.4599; 0.5109 0.9032 0.4437; 0.3167 0.4928 0.6952; 0.5108 0.7570 0.6948; 0.3384 0.6593 0.9668; 0.4952 0.9028 0.9392; 0.6683 0.0028 0.2027; 0.8337 0.2335 0.1918; 0.6701 0.1741 0.4459; 0.8335 0.4102 0.4695; 0.6680 0.9984 0.7180; 0.8343 0.2392 0.6952; 0.6776 0.1730 0.9401; 0.8264 0.3985 0.9326; 0.6563 0.4920 0.2066; 0.8354 0.7675 0.1937; 0.6612 0.6590 0.4637; 0.8441 0.9234 0.4451; 0.6818 0.5035 0.6942; 0.8346 0.7593 0.7191; 0.6535 0.6683 0.9343; 0.8512 0.9310 0.9388"}}, "run_times": ["one phase's search with PET-MAD, and its r²SCAN+rVV10 relaxations in our DFT code, 6 runs (96 atoms): 114 to 287 s each on 8 vCPUs (AMD EPYC 9755, Intel Xeon).", "one route's r²SCAN+rVV10 relaxations and elastic bands in our DFT code, with starts and steps from PET-MAD (96 atoms): 647 s on 8 vCPUs (AMD EPYC 9755).", "r²SCAN+rVV10 single points in our DFT code, with a search for lower electronic states and Bader charges (96 atoms): 1,439 s on 8 vCPUs (AMD EPYC 9755).", "the phases, bands and saddle relaxed again in r²SCAN, in our DFT code, with steps from PET-MAD (96 atoms): 853 s on 8 vCPUs (AMD EPYC 9755).", "r²SCAN single points in our DFT code, with a search for lower electronic states (96 atoms): 697 s on 8 vCPUs (AMD EPYC 9755).", "the phases, bands and saddle relaxed again in PBEsol, in our DFT code, with steps from PET-MAD (96 atoms): 590 s on 8 vCPUs (AMD EPYC 9755).", "PBEsol single points in our DFT code, with a search for lower electronic states (96 atoms): 329 s on 8 vCPUs (AMD EPYC 9755).", "the phases, bands and saddle relaxed again in LDA, in our DFT code, with steps from PET-MAD (96 atoms): 663 s on 8 vCPUs (AMD EPYC 9755).", "LDA single points in our DFT code, with a search for lower electronic states (96 atoms): 334 s on 8 vCPUs (AMD EPYC 9755).", "HSE06 single points in our DFT code, with a search for lower electronic states (96 atoms): 111 s on one H100."]}